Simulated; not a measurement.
{"formula": "ScCu2P2", "space_group": "P-3m1", "property": "orbital make-up of the electronic states", "method": {"name": "r²SCAN, with Löwdin's projections of the states", "program": "our DFT code", "known_error": "In our tests on 61 crystals, our DFT code and VASP agreed within 0.05 eV on a centre and 1 point on a share nine times in ten, but another choice of orbitals often changes a share by 10 to 60% of itself, and typically moves a centre by 0.1 eV, or by 0.3 for an early metal's d and 0.7 for a metal's p."}, "notes": ["Our DFT code projects the states on free atoms' orbitals, made orthogonal by Löwdin's method, and our own script averages over energy, so counts and shares are approximate.", "A shell's centre is the mean energy of the middle 80% of its filled states, over all its element's atoms, and its marks are the means around their 10% and 90% points. Its count includes its share of the bonds, so a formally empty shell has one too.", "Energies are from the Fermi level, and states are counted down to −12 eV, or −17 for Sc 3d and P 3p. A shell may have gaps between its marks, so its centre is a mean and needn't be a level. Weight in a distant band can pull a mark far out, and the centre too.", "Densities of states are of both spins, and are converged to about 5%, except beside narrow peaks and in dips. Those at the Fermi level are averaged over about 0.1 eV, so beside a steep edge they take in its tail.", "The rest of the states lies in shells that aren't named, such as most elements' outer s, or in no orbital, as between the atoms. Most metals' empty p shells aren't projected on, so their neighbours' counts and shares take in part of that weight.", "The d shell of Sc is wide enough to take in part of the neighbours' states, so its weight in the filled states and at the Fermi level can be too high."], "structure": {"cell": {"a": 3.805, "c": 6.143}, "sites": [["Sc", "1a", 0, 0, 0], ["Cu", "2d", "1/3", "2/3", 0.3627], ["P", "2d", "1/3", "2/3", 0.7484]], "relaxed_in": "r²SCAN", "starting_structure": "a calculated one, made by putting other elements into a structure from the Materials Project or the Crystallography Open Database and relaxing it with the learned potential PET-OMat"}, "values": {"filled_shells": {"Sc 3d": {"electrons_per_atom": 1.9, "centre_eV": -2.48, "lower_mark_eV": null, "upper_mark_eV": -0.4}, "Cu 3d": {"electrons_per_atom": 9.7, "centre_eV": -3.23, "lower_mark_eV": -4.6, "upper_mark_eV": -1.6}, "P 3p": {"electrons_per_atom": 4.2, "centre_eV": -3.46, "lower_mark_eV": -5.7, "upper_mark_eV": -0.6}}, "states_at_the_fermi_level_per_eV_per_atom": 0.4, "mean_states_per_eV_per_atom_in_ranges_from_the_fermi_level": {"−1.5 to 0 eV": 0.62, "−0.3 to 0 eV": 0.54, "0 to 0.3 eV": 0.32, "0 to 1.5 eV": 0.14}, "shares_at_the_fermi_level_percent": {"P 3p": 51, "Cu 3d": 27, "Sc 3d": 15, "the rest": 7}, "states_at_the_fermi_level_per_eV_per_atom_of_its_element": {"Sc 3d": 0.31, "Cu 3d": 0.27, "P 3p": 0.52}}, "ground_state": {"method": "r²SCAN", "program": "our DFT code", "energy_above_hull_meV_per_atom": 0, "magnetic_order": "none"}, "notes_on_the_results": {"notes": ["Part of Sc 3d lies far down, among the s bands, which pull its lower mark down to −7.7 eV, so that isn't given as a value.", "Within 1.5 eV of the Fermi level the density of states, per eV and atom and averaged over about 0.1 eV, is highest (0.84) at −0.55 eV. Within 1.5 eV of the Fermi level it is lowest (0.048) at +1.15 eV."]}, "run_times": {"this_property": ["Our DFT code, r²SCAN single point with density of states (5 atoms, 726 k-points, 4,400-point k-mesh for the density of states): 24 s on 4 vCPUs (AMD EPYC)."]}}